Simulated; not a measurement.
{"formula": "Mo15Se19", "space_group": "R-3c", "property": "band gap", "method": {"name": "HSE06, without phonons or spin–orbit coupling", "program": "dft", "known_error": "In our tests HSE06 closed several narrow gaps, of up to 0.3 eV, and an optical one of 0.75 eV. A zero can also be false where the real crystal has a lower symmetry."}, "notes": ["The calculation keeps the crystal's symmetry, so it could miss a gap that needs orbitals or charges to order, or atoms to pair."], "structure": {"cell": {"a": 9.647, "c": 59.134}, "sites": [["Mo", "18e", 0.1592, 0, 0.25], ["Mo", "36f", 0.0114, 0.164, 0.7113], ["Mo", "36f", 0.0192, 0.1671, 0.9803], ["Se", "12c", 0, 0, 0.0539], ["Se", "12c", 0, 0, 0.1772], ["Se", "18e", 0.6904, 0, 0.25], ["Se", "36f", 0.0083, 0.3744, 0.6825], ["Se", "36f", 0.01, 0.37, 0.9517]], "relaxed_in": "r²SCAN", "starting_structure": "a measured one from the Crystallography Open Database"}, "values": {"band_gap_eV": 0.0}, "ground_state": {"method": "r²SCAN", "program": "dft", "energy_above_hull_meV_per_atom": 49, "band_gap_eV": 0.0, "magnetic_order": "none"}, "run_times": {"this_property": ["HSE06 single point with band energies (68 atoms, 4 k-points, bands at 3 k-points): 2.4 min on 32 vCPUs (AMD EPYC).", "HSE06 single point (68 atoms, 4 k-points): 53 s on 32 vCPUs (AMD EPYC).", "Together these used 1.8 vCPU-hours."]}}